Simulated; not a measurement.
{"formula": "C10H12ClNO3", "space_group": "P2_1", "property": "band gap", "method": {"name": "HSE06, without phonons or spin–orbit coupling, but for the values that name the coupling", "program": "dft", "known_error": "In our tests on crystals of molecules or rare-gas atoms, HSE06's gap was 2 to 4.6 eV narrower than our G₀W₀'s and 3.8 narrower than one measured band gap, though 0.3 above one edge of absorption."}, "notes": ["Coordinates of k are in the reciprocal axes of the conventional cell."], "structure": {"cell": {"a": 7.098, "b": 7.343, "c": 9.437, "beta": 95.55}, "sites": [["C", "2a", 0.0717, 0, 0.3965], ["C", "2a", 0.1083, 0.6723, 0.8102], ["C", "2a", 0.1177, 0.5506, 0.6784], ["C", "2a", 0.1183, 0.0437, 0.5386], ["C", "2a", 0.1427, 0.5388, 0.9351], ["C", "2a", 0.2072, 0.9081, 0.3255], ["C", "2a", 0.2814, 0.4063, 0.8763], ["C", "2a", 0.2883, 0.2207, 0.945], ["C", "2a", 0.3825, 0.8688, 0.396], ["C", "2a", 0.4134, 0.9228, 0.5375], ["H", "2a", 0.025, 0.2466, 0.1904], ["H", "2a", 0.0125, 0.4635, 0.9499], ["H", "2a", 0.0188, 0.1134, 0.6001], ["H", "2a", 0.1451, 0.1634, 0.9337], ["H", "2a", 0.1763, 0.8636, 0.2161], ["H", "2a", 0.2037, 0.6137, 0.6012], ["H", "2a", 0.2235, 0.7717, 0.8183], ["H", "2a", 0.3429, 0.6199, 0.0806], ["H", "2a", 0.3361, 0.235, 0.0582], ["H", "2a", 0.3637, 0.0708, 0.786], ["H", "2a", 0.4244, 0.4665, 0.8843], ["H", "2a", 0.493, 0.8009, 0.3449], ["O", "2a", 0.2036, 0.6203, 0.0663], ["O", "2a", 0.2104, 0.3847, 0.7305], ["O", "2a", 0.416, 0.101, 0.8845], ["N", "2a", 0.2873, 0.0058, 0.6084], ["Cl", "2a", 0.3687, 0.3785, 0.3678]], "relaxed_in": "r²SCAN+rVV10", "starting_structure": "a measured one from the Crystallography Open Database"}, "values": {"band_gap_eV": 4.75, "gap_type": "direct", "valence_top_at": "zone-boundary point k = (0, 0, 0.5)", "conduction_bottom_at": "zone-boundary point k = (0, 0, 0.5)", "least_direct_gap_eV": 4.75, "band_gap_with_spin_orbit_eV": 4.75}, "ground_state": {"method": "r²SCAN+rVV10", "program": "dft", "energy_above_hull_meV_per_atom": 264, "band_gap_eV": 3.65, "magnetic_order": "none"}, "notes_on_the_results": {"notes": ["Spin–orbit coupling doesn't change the gap in r²SCAN on this structure, and so is taken not to change HSE06's."]}, "run_times": {"this_property": ["HSE06 single point with band energies (54 atoms, 12 k-points, bands at 7 k-points): 27 s on 16 vCPUs (AMD EPYC).", "r²SCAN single point, 2 runs (54 atoms): 7 s (24 k-points) and 11 s (90 k-points) on 16 vCPUs (AMD EPYC).", "r²SCAN single point with band energies, 2 runs (54 atoms, 24 k-points): 12 s (bands at 15 k-points) and 29 s (bands at 71 k-points) on 16 vCPUs (AMD EPYC).", "r²SCAN+SOC single point with band energies (54 atoms, 24 k-points, with a search for the band edges over many further k-points): 2.8 min on 16 vCPUs (Intel Xeon).", "Together these used 68 vCPU-minutes.", "Of these, the runs added for a study of the band edges with spin–orbit coupling (methods run: r²SCAN, r²SCAN+SOC) used 61 vCPU-minutes.", "A calculation may also rest on runs that weren't added for it."]}}